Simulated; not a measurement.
{"formula": "Ta12MoO33", "space_group": "C2", "property": "spontaneous polarisation and its reversal", "method": {"name": "r²SCAN, by the Berry phase along a path from a relaxed non-polar structure, at 0 K", "program": "The DFT code, with our own scripts for that structure, the path, the branch and the barrier", "known_error": "In our tests on 22 ferroelectric phases, the polarisation at 0 K was typically 28% from the one measured at finite temperature and usually too high, by half or more in all five with barriers under 5 meV per atom. At worst it was 6.6 times the measured one in SrBi₂Ta₂O₉ and 3.5 times in Sn₂P₂S₆, or 1.9 and 2.3 times other published values, which we took up only after seeing those misses. No measurement tests the barrier or the field."}, "notes": ["The polarisation by this route is the change from the reference, a non-polar structure halfway to the reversed crystal, on the one branch that the Berry phase follows over 10 points of a path from there to the crystal, which are interpolated and not relaxed. It is the charge that this route carries, and one that moves other atoms, or turns whole molecules, can give another size or the opposite sign.", "The reference was relaxed with its symmetry held, and is given with its own axes, origin and order of sites.", "The shifts of the crystal's sites run from the reference to the crystal, and are measured from the mean of the O atoms.", "The reference is the top of the path. Another route could be easier.", "The ideal field comes from the path's steepest slope of the energy against the polarisation, with the whole crystal turning over at once. Real crystals switch at far lower fields, by moving the walls between domains, if they don't break down first.", "Of three far references that were found, DFT was given only the two that a learned potential, PET-OMat, chose after relaxing each itself. No value here is the potential's.", "The values leave out spin–orbit coupling.", "The remaining notes are on the crystal's structure and ground state.", "The gap in r²SCAN is typically 20 to 30% too narrow, by our tests."], "caution": "Some of these results are doubtful; see the notes after them.", "values": {"spontaneous_polarisation_μC_per_cm2": null, "switching_barrier_upper_bound_meV_per_atom": 84.8, "polar_well_depth_upper_bound_meV_per_atom": 84.8, "ideal_switching_field_upper_bound_MV_per_cm": 139, "polarisation_by_this_route_μC_per_cm2": 14.5, "its_components_along_the_axes_μC_per_cm2": {"b": 14.5}, "quanta_between_branches_μC_per_cm2": {"b": 9.6}, "shifts_along_the_polarisation_Å": {"Ta1": 0.01, "Ta2": 0.0, "Ta3": 0.02, "Ta4": -0.02, "Ta5": 0.0, "Ta6": -0.01, "Mo": 0.95, "O1": 0.0, "O2": 0.0, "O3": 0.0, "O4": 0.0, "O5": 0.01, "O6": 0.0, "O7": 0.0, "O8": 0.01, "O9": 0.0, "O10": 0.0, "O11": -0.01, "O12": 0.0, "O13": 0.0, "O14": -0.01, "O15": 0.0, "O16": 0.0, "O17": -0.01}, "reference_band_gap_eV": 0.31, "reference_energy_above_the_crystal_meV_per_atom": 84.8, "reference_structure": {"space_group": "C2/m", "cell": {"a": 22.905, "b": 3.756, "c": 17.748, "beta": 124.54}, "sites": [["Ta", "4i", 0.0359, 0, 0.2906], ["Ta", "4i", 0.0839, 0, 0.6198], ["Ta", "4i", 0.1363, 0, 0.9502], ["Ta", "4i", 0.2049, 0, 0.5334], ["Ta", "4i", 0.2542, 0, 0.8624], ["Ta", "4i", 0.3762, 0, 0.7802], ["Mo", "2a", 0, 0, 0], ["O", "2c", 0, 0, 0.5], ["O", "4i", 0.0215, 0, 0.6696], ["O", "4i", 0.0496, 0, 0.841], ["O", "4i", 0.0833, 0, 0.0151], ["O", "4i", 0.0965, 0, 0.2147], ["O", "4i", 0.1253, 0, 0.4058], ["O", "4i", 0.1475, 0, 0.5748], ["O", "4i", 0.1773, 0, 0.747], ["O", "4i", 0.197, 0, 0.9131], ["O", "4i", 0.2239, 0, 0.1002], ["O", "4i", 0.2753, 0, 0.4772], ["O", "4i", 0.2973, 0, 0.6589], ["O", "4i", 0.3236, 0, 0.8295], ["O", "4i", 0.3471, 0, 0.0121], ["O", "4i", 0.4105, 0, 0.3638], ["O", "4i", 0.4488, 0, 0.7308], ["O", "4i", 0.4695, 0, 0.9192]]}}, "structure": {"cell": {"a": 22.381, "b": 3.821, "c": 17.799, "beta": 123.43}, "sites": [["Ta", "4c", 0.035, 0.0015, 0.2862], ["Ta", "4c", 0.0831, 0, 0.6192], ["Ta", "4c", 0.1305, 0.504, 0.2322], ["Ta", "4c", 0.1337, 0.9953, 0.955], ["Ta", "4c", 0.2016, 0.0007, 0.5263], ["Ta", "4c", 0.2474, 0.4982, 0.1372], ["Mo", "2a", 0, 0.2481, 0], ["O", "2b", 0, -0.0002, 0.5], ["O", "4c", 0.0241, 0.0008, 0.6738], ["O", "4c", 0.0337, 0.5005, 0.0982], ["O", "4c", 0.049, -0.0001, 0.8442], ["O", "4c", 0.0504, 0.5015, 0.2696], ["O", "4c", 0.0719, 0.999, 0.0135], ["O", "4c", 0.0898, 0.5, 0.6311], ["O", "4c", 0.1058, 0.002, 0.2307], ["O", "4c", 0.1225, 0.0011, 0.4029], ["O", "4c", 0.1472, 0.0004, 0.5739], ["O", "4c", 0.1492, 0.4976, 0.9905], ["O", "4c", 0.1751, -0.0009, 0.7498], ["O", "4c", 0.1786, 0.4992, 0.1748], ["O", "4c", 0.1969, -0.0015, 0.9183], ["O", "4c", 0.2074, 0.501, 0.3491], ["O", "4c", 0.2218, 0.5008, 0.5189], ["O", "4c", 0.2233, -0.0019, 0.1013]], "relaxed_in": "r²SCAN", "starting_structure": "a calculated one from the Materials Project"}, "ground_state": {"method": "r²SCAN", "program": "dft", "energy_above_hull_meV_per_atom": 0, "magnetic_order": "none"}, "notes_on_the_results": {"notes": ["The polarisation is given as this route's and not as the crystal's, since the route carries so little charge for its barrier that a field is unlikely to drive it.", "The path has a gap at every point that was calculated.", "The search went on to far references, which take a large shear, or a shift of over 1.2 Å for some atom or 0.56 Å as a root mean square. Their paths' values are printed only for comparison, since a real crystal may well not switch by so long a route.", "A far one, in space group F222, lies 227 meV per atom above the crystal. Its unrelaxed path's barrier is 508 meV per atom, and it carries 0.0 μC/cm².", "A far one, in space group I222, lies 283 meV per atom above the crystal. Its unrelaxed path's barrier is 1336 meV per atom, and it carries 33.7 μC/cm²."]}, "run_times": {"this_property": ["r²SCAN relaxation, 6 runs (46 atoms): from 24 s (24 k-points, 2 steps) to 2.3 min (24 k-points, 23 steps) on 16 vCPUs (AMD EPYC), summing to 5.6 min.", "r²SCAN single point, 3 runs (46 atoms, 80 k-points): 32 to 57 s each on 16 vCPUs (AMD EPYC), summing to 2.3 min.", "r²SCAN single point with band energies, 6 runs (46 atoms): from 26 s (24 k-points, bands at 18 k-points) to 52 s (54 k-points, bands at 82 k-points) on 16 vCPUs (AMD EPYC), summing to 4.1 min.", "r²SCAN single point with Berry-phase polarisation, 26 runs (46 atoms, 7×7×7 k-mesh): 9.8 to 14 min each on 32 vCPUs (AMD EPYC), summing to 4.9 h.", "r²SCAN single point with Berry-phase polarisation, 17 runs (46 atoms, 7×7×7 k-mesh): 12 to 20 min each on 16 vCPUs (AMD EPYC), summing to 4.1 h.", "The learned potential PET-OMat, screening of polarisation-switching paths (46 atoms, 3 paths): 66 s on 4 vCPUs (AMD EPYC).", "Together these used 226 vCPU-hours."]}}